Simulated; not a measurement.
{"formula": "La8Rh3Au3N", "space_group": "R-3m", "property": "relaxed structure and formation energy", "method": {"name": "r²SCAN", "program": "dft", "known_error": "On alloys and other crystals with few anions or none in our tests, it missed measured formation enthalpies by 0.05 eV per atom and volumes by 1.5% on average. Its competing phases and elements may have used any of our builds. Put on one zero, their energies agreed within 0.13 meV per atom in nine of ten, but about one magnetic run in fifty ended in another state."}, "notes": ["A learned potential took the relaxation's first steps, and DFT finished it. No distortion of lower symmetry was looked for, except any that an order of spins or orbitals brings, so the crystal may be unstable against one.", "The values with spin–orbit coupling rest on a further run, with no atom moved. All the others leave it out.", "The hull is built from a list of measured and predicted phases of these elements, in the same method. Most of those were relaxed by a learned potential and then loosely by DFT, which in a few left the potential's cell as it was.", "In our tests the cohesive energies of 22 transition metals missed by 0.4 eV per atom on average, and a compound carries its elements' errors in proportion.", "The states at the Fermi level are averaged over about 0.1 eV.", "A label such as La1 counts that element's sites, in the structure's order.", "The formation energy is relative to double hcp La, fcc Rh, fcc Au and N₂ molecules.", "Our list of phases has no other structure of this formula, so none was compared."], "structure": {"cell": {"a": 8.258, "c": 21.748}, "sites": [["La", "6c", 0, 0, 0.2424], ["La", "18h", 0.1546, 0.8454, 0.5684], ["Rh", "9d", 0.5, 0, 0.5], ["Au", "9e", 0.5, 0, 0], ["N", "3b", 0, 0, 0.5]], "relaxed_in": "r²SCAN", "before_relaxation": {"source": "a calculated one from the Alexandria database", "space_group": "R-3m", "cell": {"a": 8.289, "c": 21.907}, "sites": [["La", "6c", 0, 0, 0.242], ["La", "18h", 0.1542, 0.8458, 0.5681], ["Rh", "9d", 0.5, 0, 0.5], ["Au", "9e", 0.5, 0, 0], ["N", "3b", 0, 0, 0.5]]}}, "values": {"formation_energy_eV_per_atom": -0.826, "energy_above_hull_meV_per_atom": 83, "cohesive_energy_eV_per_atom": 5.01, "band_gap_eV": 0.0, "states_at_fermi_level_per_eV_per_atom": 0.55, "unenhanced_sommerfeld_coefficient_mJ_per_K2_per_mol_of_atoms": 1.29, "density_g_per_cm3": 7.85, "volume_Å3_per_atom": 28.55, "magnetic_order": "none", "formation_energy_with_spin_orbit_eV_per_atom": -0.827, "band_gap_with_spin_orbit_eV": 0.0, "states_at_fermi_level_with_spin_orbit_per_eV_per_atom": 0.57, "dimensions_of_bonding": 3, "is_polar": false, "nearest_neighbours_Å": {"La–N": 2.66, "La–Rh": 2.89, "La–Au": 3.1}, "neighbours": {"La1": "3 Rh at 2.90 Å and 3 Au at 3.10 Å", "La2": "1 N at 2.66 Å, 2 Rh at 2.89 Å, 2 Au at 3.14 Å and 4 La (2 at 3.71 and 2 at 3.83 Å)", "Rh": "6 La (4 at 2.89 and 2 at 2.90 Å) [octahedron, angles 80 to 100°]", "Au": "6 La (2 at 3.10 and 4 at 3.14 Å) [octahedron, angles 75 to 105°]", "N": "6 La at 2.66 Å [NLa₆ octahedron]"}, "lowest_mixture_of_other_formulas": [{"formula": "LaRh", "space_group": "P6_3/mmc", "share_of_atoms": 0.4, "formation_energy_eV_per_atom": -0.812, "structure_is_from": "Alexandria"}, {"formula": "La3AuN", "space_group": "Pnma", "share_of_atoms": 0.333, "formation_energy_eV_per_atom": -1.03, "structure_is_from": "OQMD"}, {"formula": "LaAu", "space_group": "Cmcm", "share_of_atoms": 0.267, "formation_energy_eV_per_atom": -0.9, "structure_is_from": "the Materials Project"}], "energy_above_that_mixture_meV_per_atom": 83}, "notes_on_the_results": {"notes": ["No lower state came from starting with parallel or opposed spins."]}, "run_times": {"relaxation_and_ground_state": ["The learned potential PET-MAD, first guess at the structure, which DFT may not use (15 atoms): 12 s on 4 vCPUs (AMD EPYC).", "r²SCAN single point, 3 runs (15 atoms): from 7 s (98 k-points, light settings) to 22 s (3×3×3 k-mesh, spin-polarised) on 4 vCPUs (AMD EPYC), summing to 39 s.", "r²SCAN single point, 9 runs: from 14 s to 34 s (both of those: 15 atoms, 108 k-points, spin-polarised, light settings) on 16 vCPUs (Intel Xeon), summing to 3.4 min.", "r²SCAN relaxation (15 atoms, 98 k-points, 5 steps): 16 s on 16 vCPUs (Intel Xeon).", "r²SCAN single point with band energies (15 atoms, 5×5×5 k-mesh, bands at 65 k-points): 36 s on 16 vCPUs (Intel Xeon).", "r²SCAN single point with density of states (15 atoms, 4×4×4 k-mesh, 8×8×8 k-mesh for the density of states): 57 s on 16 vCPUs (Intel Xeon).", "r²SCAN+SOC single point with density of states (15 atoms, 4×4×4 k-mesh, 8×8×8 k-mesh for the density of states): 75 s on 16 vCPUs (Intel Xeon).", "Together these used 1.8 vCPU-hours."]}}